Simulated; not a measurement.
{"formula": "ZnSnF6", "space_group": "R-3", "property": "point defect", "of": {"defect": "F vacancy"}, "method": {"name": "DD-RSH-CAM supercell at one k-point, with the atoms held where r²SCAN left them after a search in PBEsol, and corrected for its size", "program": "VASP 6.6.1, with our DFT code for the band gap and the permittivities, and pydefect 0.10.1 for the correction", "known_error": "Seven anion vacancies' levels were 0.2 eV from measured ones on average."}, "notes": ["Charges from +1 to −1 were calculated, in a supercell of 64 atoms whose images lie 10.3 Å apart. There, at one mean-value k-point, away from Γ, VASP relaxed seven defect structures with PBEsol, and then, with r²SCAN, the best at each charge that the defect held. A relaxation stops, often at its first step in the second functional, once it is predicted to gain under 4 meV more in the first or 8 meV in the second, and that gain is counted. One that runs out of steps may have up to 50 meV left. The size correction (after Kumagai and Oba) uses a static permittivity of 5.7 to 6.4 by axis.", "VASP then ran DD-RSH-CAM on three of the defect's structures and on the perfect cell, with the atoms held. Those are the states that were stable in r²SCAN or might become so, and the hybrid hasn't tested any other charge. The valence-band top is the perfect cell's highest level, moved by r²SCAN's step from its k-point to the true top, and the gap of 10.7 eV is DD-RSH-CAM's by our DFT code. These values leave out spin–orbit coupling, which hardly changes the ground state's gap. DD-RSH-CAM's share of exact exchange falls from 100% at short range to 44% at long range, which is the inverse of the crystal's electronic permittivity, and is half way between at 0.3 Å.", "In our tests on seven alkali halides, DD-RSH-CAM's gap was within 0.45 eV of the measured one in five, and 0.8 and 1.3 eV too wide in the two fluorides. So this gap may be too wide, and levels may lie nearer one edge or both than is given.", "The remaining notes are on the crystal's structure and ground state.", "The gap of a halide in r²SCAN is typically 25 to 35% too narrow, by our tests."], "caution": "Some of these results are doubtful; see the notes after them.", "structure": {"cell": {"a": 5.137, "c": 13.936}, "sites": [["Zn", "3a", 0, 0, 0], ["Sn", "3b", 0, 0, 0.5], ["F", "18f", 0.0037, 0.373, 0.2488]], "relaxed_in": "r²SCAN", "starting_structure": "a calculated one from the Materials Project"}, "values": {"host_band_gap_eV": 10.75, "stable_charges": [1, 0, -1], "transition_levels": [{"charges": "+1/0", "above_valence_band_eV": 7.92, "below_conduction_band_eV": 2.83}, {"charges": "0/-1", "above_valence_band_eV": 8.22, "below_conduction_band_eV": 2.53}]}, "ground_state": {"method": "r²SCAN", "program": "our DFT code", "energy_above_hull_meV_per_atom": 0, "magnetic_order": "none"}, "notes_on_the_results": {"notes": ["As the Fermi level rises through the gap, the defect's charge goes from +1 to 0, then −1. (+1/0) lies 7.92 eV above the valence-band top and 2.83 eV below the conduction-band bottom. (0/−1) lies 8.22 eV above the valence-band top and 2.53 eV below the conduction-band bottom.", "Counting from the valence-band top, the study from r²SCAN's energies, in HSE06's gap of 6.4 eV, has (+1/0) at 4.61 eV; (0/−1) at 4.91 eV. That puts (+1/0) 1.75 eV and (0/−1) 1.45 eV below HSE06's conduction-band bottom.", "At a charge of +1, its nearest Sn (at first 1.97 Å away) moves about 0.3 Å outwards, and its nearest Zn (at first 2.02 Å away) moves about 0.25 Å outwards. At a charge of 0, with one unpaired electron and 62% of the atoms' spin on one Sn, its nearest Sn (at first 1.97 Å away) moves about 0.15 Å inwards, and its nearest Zn (at first 2.02 Å away) moves about 0.25 Å outwards. At a charge of −1, its nearest Sn (at first 1.97 Å away) moves about 0.4 Å inwards, and its nearest Zn (at first 2.02 Å away) moves about 0.65 Å inwards.", "At a charge of 0, DD-RSH-CAM leaves a force of 1.3 eV/Å, net of any in the perfect cell, on an atom, so that state might gain up to some tenths of an eV by relaxing."]}, "run_times": {"this_property": ["Our DFT code, r²SCAN DFPT permittivity and Born charges with their ground state (8 atoms, 98 k-points, further k-points of its own for the field's response): 6 s on 16 vCPUs (AMD EPYC).", "Our DFT code, RPA@r²SCAN dielectric matrix at one q-point with its ground state (8 atoms, 4 k-points, 953 empty bands, 150 eV screening cutoff): 7 s on 16 vCPUs (AMD EPYC).", "Our DFT code, DD-RSH-CAM single point (8 atoms, 4×4×4 k-mesh): 16 s on 16 vCPUs (AMD EPYC).", "Our DFT code, r²SCAN single point (8 atoms, 98 k-points): 6 s on 4 vCPUs (AMD EPYC).", "Our DFT code, HSE06 single point (8 atoms, 4×4×4 k-mesh): 11 s on 16 vCPUs (AMD EPYC).", "Our DFT code, r²SCAN single point with band energies (8 atoms, 6×6×6 k-mesh, bands at 4 k-points): 7 s on 4 vCPUs (AMD EPYC).", "Our DFT code, r²SCAN DFPT Γ-point phonons, permittivity and Born charges with their ground state (8 atoms, 98 k-points, further k-points of its own for the field's response): 11 s on 16 vCPUs (AMD EPYC).", "pydefect, finite-size charge corrections, 8 runs: 2 s each on 4 vCPUs, summing to 16 s.", "Its runs, timed or not, include those on the perfect crystal, and the semilocal search for the defect's structures."]}}